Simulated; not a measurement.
{"formula": "Si2ON2", "space_group": "Cmc2_1", "property": "pair of antisites", "of": {"defect": "N and O on each other's sites", "charge": 0}, "method": {"name": "r²SCAN supercell, relaxed in a fixed cell", "program": "dft", "known_error": "It wasn't checked against measurement; in seven tests a larger cell changed it by up to 0.34 eV, and may change it by more where the two atoms aren't neighbours or leave their sites."}, "notes": ["Two nearby atoms of unlike elements, from among N and O, were exchanged in a supercell of 80 atoms that repeats every 10.5 Å, and all atoms were relaxed in the fixed cell.", "Only the neutral defect was calculated, though in a crystal with a gap a charged one may cost less.", "The remaining notes are on the crystal's structure and ground state.", "The gap in r²SCAN is typically 20 to 30% too narrow, by our tests."], "structure": {"cell": {"a": 8.885, "b": 5.502, "c": 4.856}, "sites": [["Si", "8b", 0.1768, 0.1506, 0], ["O", "4a", 0, 0.2108, 0.0513], ["N", "8b", 0.2183, 0.1241, 0.6552]], "relaxed_in": "r²SCAN", "starting_structure": "a measured one from the Crystallography Open Database"}, "values": {"energy_to_exchange_two_nearby_atoms_eV": 2.26}, "ground_state": {"method": "r²SCAN", "program": "dft", "energy_above_hull_meV_per_atom": 0, "magnetic_order": "none"}, "notes_on_the_results": {"notes": ["The cheapest pair is N–O (2.71 Å), whose exchange takes 2.26 eV.", "The mean distance to the atoms that were nearest to each site goes from 1.72 to 1.79 Å with O on N's site and from 1.62 to 1.62 Å with N on O's site.", "The crystal's gap in r²SCAN is 5.61 eV, and the swap leaves 4.0 electrons in it, about 0.6 eV above the valence band.", "A learned potential (PET-OMat) gave DFT its first guesses, and found no other low minimum by pushing the atoms around this pair, leaving aside any in which it goes back. Also relaxed: N–O (2.72 Å), at the same energy; N–O (2.77 Å), 0.07 eV higher. The relaxation kept any symmetry that the pair has, which may be all that stops its atoms from going back."]}, "run_times": {"this_property": ["The learned potential PET-OMat, relaxations of a supercell with an antisite pair (80 atoms, 3 defect positions): 64 s on 16 vCPUs (AMD EPYC).", "r²SCAN relaxation in a fixed cell, 4 runs (80 atoms, 9 k-points, 4 steps): 89 s to 2.0 min each on 16 vCPUs, summing to 6.8 min.", "r²SCAN single point, 9 runs (80 atoms): from 25 s (16 k-points) to 97 s (9 k-points, spin-polarised) on 16 vCPUs, summing to 11 min.", "r²SCAN single point, 2 runs (10 atoms): 7 s (72 k-points) and 9 s (128 k-points) on 4 vCPUs (Intel Xeon).", "Together these used 5.0 vCPU-hours.", "Its runs, timed or not, include those on the perfect crystal."]}}